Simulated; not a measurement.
{"formula": "Sc6SbSe2S3", "space_group": "C2/m", "property": "electric field gradients and quadrupole couplings", "method": {"name": "r²SCAN", "program": "dft", "known_error": "In our tests on 74 crystals, 83 quadrupole couplings of various elements lay typically 10% from the measured ones, and within 25% four times in five, though small ones can be far off."}, "notes": ["The gradients are for atoms at rest. Vzz is the tensor's principal value of largest size. A coupling is the size of eQVzz/h, for the isotope's tabulated quadrupole moment Q (Stone, IAEA, INDC(NDS)-0833, 2021). A site's number counts its element's sites in the structure's order.", "Spin–orbit coupling is left out, which can move the gradients at and beside Sb. In our tests it moved some heavy elements' by next to nothing, and Bi's in Bi₂Se₃ by over half."], "caution": "Some of these results are doubtful; see the notes after them.", "values": {"sites": {"Sc1": {"Vzz_1e21_V_per_m2": 0.09, "asymmetry": 0.56, "isotope": "45Sc", "quadrupole_coupling_size_MHz": 0.487, "highest_NQR_line_MHz": 0.101}, "Sc2": {"Vzz_1e21_V_per_m2": -1.93, "asymmetry": 0.02, "isotope": "45Sc", "quadrupole_coupling_size_MHz": 10.3, "highest_NQR_line_MHz": 2.2}, "Sc3": {"Vzz_1e21_V_per_m2": 1.93, "asymmetry": 0.05, "isotope": "45Sc", "quadrupole_coupling_size_MHz": 10.2, "highest_NQR_line_MHz": 2.2}, "Sb": {"Vzz_1e21_V_per_m2": 3.43, "asymmetry": 0.2, "Vzz_axis": "along b", "isotope": "121Sb", "quadrupole_coupling_size_MHz": 45.0, "highest_NQR_line_MHz": 13.4}, "Se": {"Vzz_1e21_V_per_m2": 3.68, "asymmetry": 0.17}, "S1": {"Vzz_1e21_V_per_m2": -1.37, "asymmetry": 0.2, "isotope": "33S", "quadrupole_coupling_size_MHz": 2.29, "highest_NQR_line_MHz": 1.15}, "S2": {"Vzz_1e21_V_per_m2": -1.2, "asymmetry": 0.18, "isotope": "33S", "quadrupole_coupling_size_MHz": 2.01, "highest_NQR_line_MHz": 1.01}}}, "structure": {"cell": {"a": 16.747, "b": 3.796, "c": 7.705, "beta": 104.24}, "sites": [["Sc", "4i", 0.161, 0, 0.5963], ["Sc", "4i", 0.1752, 0, 0.0664], ["Sc", "4i", 0.4939, 0, 0.2715], ["Sb", "2a", 0, 0, 0], ["Se", "4i", 0.3317, 0, 0.6656], ["S", "2c", 0, 0, 0.5], ["S", "4i", 0.3335, 0, 0.1706]], "relaxed_in": "r²SCAN", "starting_structure": "a calculated one from the Alexandria database"}, "ground_state": {"method": "r²SCAN", "program": "dft", "energy_above_hull_meV_per_atom": 62, "magnetic_order": "none"}, "notes_on_the_results": {"notes": ["By Löwdin's projections, Sb's p orbital along the axis of Vzz holds 1.33 electrons, and the two across it 1.38 each on average. These counts move charge from anions to cations, so they compare only between sites with like neighbours, and to about 0.03 electron. In our tests an imbalance of under 0.2 electron followed the gradient poorly.", "At Sc1, Sc2, Sc3, Se, S1 and S2, a coarser mesh of k-points may change the gradient by up to a quarter, or by 0.04 × 10²¹ V/m² where it is small."]}, "run_times": {"this_property": ["r²SCAN single point with electric field gradients, 2 runs (12 atoms): 22 s (450 k-points) and 36 s (972 k-points) on 16 vCPUs (AMD EPYC).", "r²SCAN single point (12 atoms, 450 k-points): 19 s on 16 vCPUs (AMD EPYC).", "Together these used 21 vCPU-minutes."]}}